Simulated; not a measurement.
{"formula": "CaIn2S4", "space_group": "Cmcm", "property": "effective masses", "method": {"name": "r²SCAN without spin–orbit coupling or phonons, as the bare bands' conductivity masses, averaged over each edge's carriers at 300 K", "program": "The DFT code and BoltzTraP2 26.3.1", "known_error": "In our tests against HSE06 with spin–orbit coupling, r²SCAN's mean masses were 8% off for the electrons of 12 semiconductors and 13% off for the holes of nine, which were mostly too light."}, "notes": ["A carrier's mass is the harmonic mean over directions.", "The distance to the next band is the least at one k-point, among the states within 0.1 eV of the edge.", "Coordinates of k are in the reciprocal axes of the conventional cell.", "The remaining notes are on the crystal's structure and ground state.", "The gap in r²SCAN is typically 20 to 30% too narrow, by our tests."], "values": {"electron_mass_mₑ": 0.34, "electron_masses_by_direction_mₑ": {"along c": 0.19, "along a": 0.36, "along b": 1.6}, "electron_density_of_states_mass_mₑ": 0.71, "effective_density_of_conduction_states_at_300_K_per_cm3": 1.5e+19, "conduction_bottom_at": "zone-boundary point k = (0.5, 0.5, 0)", "distance_to_the_next_conduction_band_eV": 1.58, "hole_mass_mₑ": 1.5, "hole_masses_by_direction_mₑ": {"along a": 1.3, "along b": 1.5, "along c": 1.7}, "hole_density_of_states_mass_mₑ": 3.2, "effective_density_of_valence_states_at_300_K_per_cm3": 1.5e+20, "valence_top_at": "near k = (0.2, 0, 0)", "distance_to_the_next_valence_band_eV": 0.0}, "structure": {"cell": {"a": 3.851, "b": 12.667, "c": 12.472}, "sites": [["Ca", "4c", 0, 0.1068, 0.25], ["In", "8f", 0, 0.3623, 0.069], ["S", "4a", 0, 0, 0], ["S", "4c", 0, 0.4503, 0.25], ["S", "8f", 0, 0.2773, 0.6156]], "relaxed_in": "r²SCAN", "starting_structure": "a calculated one from the Alexandria database"}, "ground_state": {"method": "r²SCAN", "program": "dft", "energy_above_hull_meV_per_atom": 27, "magnetic_order": "none"}, "run_times": {"this_property": ["r²SCAN single point with band energies, 6 runs (14 atoms, 40 k-points): from 4 s (bands at 50 k-points) to 21 s (bands at 320 k-points) on 16 vCPUs (AMD EPYC), summing to 83 s.", "r²SCAN single point with band energies (14 atoms, 40 k-points, bands at 1 k-point): 13 s on 4 vCPUs (AMD EPYC).", "BoltzTraP2, band interpolation and Boltzmann transport (14 atoms, 8 bands, 794 irreducible k-points): 34 s on 4 vCPUs (AMD EPYC).", "Together these used 25 vCPU-minutes."]}}